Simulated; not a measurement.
{"step": "Hf(CH3)2Cp2* → Hf(CH3)2(Cp)* + (Cp)*", "abbreviations": {"Cp": "cyclopentadienyl, C5H5"}, "face": "HfSi(210)", "about": "Part of a network of reactions for the thermal atomic layer deposition of HfSi on itself. The slab was cut from the crystal at rev-vdW-DF2's lattice (a = 6.878, b = 3.778, c = 5.234 Å), and is 6.0 Å thick, with its lowest 42% of atoms held and Si outermost. In rev-vdW-DF2 it had the lowest surface energy of 39 endings of 9 low-index faces that aren't polar, each in its smallest cell, at chemical potentials midway between those of the film's equilibria with its two neighbouring solids. In rev-vdW-DF2's tests of this slab with Cl, CO and an adatom, a finer k-mesh than the energies' moved an energy of adsorption by up to 0.004 eV (0.2%), a wider cell (where the site was the same) by 0.009 eV (0.5%), and more held layers by 0.07 eV (4.1%), where the percentages are of those energies' mean size.", "method": "Plane-wave PAW DFT in our DFT code. rev-vdW-DF2 made the structures and vibrations, from starts that learned potentials proposed, and r²SCAN+rVV10, optB88-vdW and RPBE are single points on those structures. optB88-vdW is close kin to rev-vdW-DF2, so their agreement shows little, and RPBE has no dispersion, so it binds large fragments too weakly. A star marks what is adsorbed. Each fragment is alone in its cell on a clean face, where a film that grows is crowded and rough. Energies are electronic, with no zero-point energy unless they say so. The slab is Hf48Si48, with its lowest 40 atoms held, in a cell of 2.14 nm² by 25 Å, with a dipole correction. Its k-mesh is 2×2 shifted for structures and 2×2 shifted for energies, which are extrapolated from a Gaussian smearing of 0.2 eV. Each energy had a search for lower electronic states. rev-vdW-DF2's also tested for a magnet, and the other methods have spin only where it found one. Wavenumbers are with the slab held still, so by the reduced mass the stretch of a bond to one of its atoms is too low, by up to about half where that atom is much the lighter. Reactants and products are each at their lowest found, and apart, from runs that aren't among those timed here. For a metal complex that any cycle doses, a whole silane, H2, O2, O3 and N2O, that is only among the forms in which it lands from the gas. Free molecules and solids were relaxed in rev-vdW-DF2 too, in cells and meshes of their own, and each method has one cutoff for them and the slab. Atoms count as bonded within 1.22 times the sum of their covalent radii plus 0.1 Å, and hollows of different stacking aren't told apart.", "search": "The learned potential PET-MAD began 32 scans, and refined the lowest, which it also tried at 24 other places. Another learned potential climbed from 32 copies of the lowest tops. DFT tried 2 of the lowest paths, and a lower one may exist. Moves between sites and conformers are taken to be faster than the step. One calculator jumped between all these structures, which is the likely cause of any warning on its trajectory's energy.", "known_errors": ["Against 15 barriers of small molecules on Ru, Rh, Ir and NiAl, derived from measurements (three are those of functionals that match molecular beams, one of them RPBE), the mean absolute error was 0.41 eV (46% of the mean size) in rev-vdW-DF2, 0.50 (55%) in r²SCAN+rVV10, 0.35 (39%) in optB88-vdW and 0.16 (18%) in RPBE. On average rev-vdW-DF2 put the 7 from the gas 0.56 eV (77%) too low, the 5 splittings on the surface 0.29 eV (31%) too low and the 3 recombinations 0.28 eV (22%) too high. In rev-vdW-DF2, 29 differences between them of over 0.2 eV (0.87 on average) were 58% off, and 86% had the right sign. So rev-vdW-DF2 missed our pass mark (0.2 eV and 25%, with differences under 50% off and 85% right in sign). RPBE met it. Trends between faces are barely tested. No measured case had a halogen, a precursor or a large ligand, or was on Mo or a silicide.", "In all 26 whole reactions that were checked against tabulated enthalpies (of metal halides, carbonyls and RuO₄), all four methods put the way from the gaseous precursor to the film too far uphill, by a mean 1.6 to 1.9 eV a molecule (47% to 57% of the mean size). Their spread doesn't show this error, and how it's shared among the steps is unknown.", "A random 162 steps were searched again on PET-MAD alone, about three times as hard and from another seed. In rev-vdW-DF2 its top was over 0.1 eV lower (about 14% of a typical barrier) in 24, and that much higher in 11. Only 10 of the lower ones were converged saddles that lead to the products, and those were at most 0.5 eV lower.", "As a test of the program alone, VASP made r²SCAN+rVV10 single points on the same structures for 1099 steps of smaller fragments without spin. Its barriers differed from our DFT code's by a mean 0.004 eV (0.6% of their mean size), and by at most 0.03."], "outcome": "The top is a saddle that was converged on DFT's forces, with a negative curvature along its mode. DFT relaxations from its two sides gave the structures before and after it. Those could stop at 0.05 eV/Å, so either may be a shelf and no true minimum. It's the highest point of a path of several stages, not all of which DFT followed. The reactants are still whole on both sides of this saddle, so it only changes how they're bound. A further search went on from there towards the products, and its top lies 0.03 eV lower in rev-vdW-DF2.", "top_above_the_reactants_eV": {"r²SCAN+rVV10": 1.24, "RPBE": 1.63}, "top_above_the_free_molecule_eV": {"r²SCAN+rVV10": -0.16, "optB88-vdW": -0.18, "RPBE": 1.67, "signs": "differ, but only by RPBE's"}, "reaction_energy_eV": {"rev-vdW-DF2": -1.24, "r²SCAN+rVV10": -1.16, "optB88-vdW": -1.1, "RPBE": -0.48, "range": "0.76 eV, 76% of their mean size (0.14 eV without RPBE)", "signs": "agree"}, "rates": {"about": "By transition-state theory, at kT/h over the highest in free energy of the top and the two sides, with no tunnelling, diffusion or count of equivalent paths. Where two fragments meet, a constant is per site, and is to be multiplied by both coverages. The adsorbate's atoms vibrate harmonically on a rigid slab, with imaginary modes and those under 50 cm⁻¹ raised to that, which understates the entropy of what is loosely bound.", "°C": [200, 300, 400], "forward": {"rev-vdW-DF2_zero_point_change_to_the_top_eV": -0.04, "rev-vdW-DF2_prefactor_over_the_top_at_300_°C_per_s": "8.1e+11", "log10_rate_constant_per_s": {"rev-vdW-DF2": [-0.2, 1.9, 3.4], "r²SCAN+rVV10": [-0.9, 1.4, 2.9], "optB88-vdW": [-0.3, 1.9, 3.4], "RPBE": [-5.0, -2.1, 0.0], "range": [4.8, 4.0, 3.4], "range_without_RPBE": [0.7, 0.5, 0.5]}}, "backward": {"rev-vdW-DF2_zero_point_change_to_the_top_eV": -0.01, "rev-vdW-DF2_prefactor_over_the_top_at_300_°C_per_s": "5.6e+12", "log10_rate_constant_per_s": {"rev-vdW-DF2": [-12.9, -8.4, -5.2], "r²SCAN+rVV10": [-12.8, -8.3, -5.2], "optB88-vdW": [-11.5, -7.3, -4.3], "RPBE": [-9.7, -5.7, -3.0], "range": [3.2, 2.7, 2.2], "range_without_RPBE": [1.4, 1.1, 0.9]}}, "from_the_gas": {"about": "Of an ideal gas that is trapped at every collision, and then either leaves or takes this step, on 15 sites a nm².", "collisions_per_site_and_s_at_10_Pa": [4400.0, 4000.0, 3700.0], "log10_chance_per_collision": {"rev-vdW-DF2": [-5.3, -5.4, -5.4], "r²SCAN+rVV10": [-4.7, -4.9, -5.0], "optB88-vdW": [-4.4, -4.7, -4.8], "RPBE": [-24.2, -21.0, -18.7], "range": [19.8, 16.3, 13.9], "range_without_RPBE": [0.9, 0.7, 0.6]}}}, "in_rev-vdW-DF2": {"apart": {"Hf(CH3)2Cp2*": "C to 1 Hf (×2)", "Hf(CH3)2(Cp)*": "Hf to 3 Hf and 2 Si; C to 1 Hf (×2); H to 1 Hf (×2)", "(Cp)*": "C to 1 Hf (×5)"}, "along_the_path": {"before": {"eV_against_the_top_on_the_structures_mesh": -1.15, "parting_Hf1–C14_Å": 2.5, "bonded": "C to 1 Hf (×2)"}, "top": {"eV_against_the_top_on_the_structures_mesh": 0.0, "parting_Hf1–C14_Å": 2.5, "bonded": "Hf to 1 Hf; C to 1 Hf (×2); H to 1 Hf (×3)"}, "after": {"eV_against_the_top_on_the_structures_mesh": -0.32, "parting_Hf1–C14_Å": 2.53, "bonded": "Hf to 2 Hf and 2 Si; C to 1 Hf (×2); H to 1 Hf (×3)"}}, "at_the_top": {"bonds_to_the_slab_Å": {"Hf1–Hf(s)": [3.58], "C2–Hf(s)": [2.61], "H3–Hf(s)": [2.25], "H4–Hf(s)": [2.24], "C6–Hf(s)": [2.42], "H7–Hf(s)": [2.22]}, "own_bonds_Å": {"Hf1–C2": 2.3, "Hf1–C6": 2.43, "Hf1–C10": 2.53, "Hf1–C12": 2.52, "C10–C12": 1.42, "Hf1–C14": 2.5, "C12–C14": 1.42, "Hf1–C16": 2.51, "C14–C16": 1.42, "Hf1–C18": 2.53, "C10–C18": 1.42, "C16–C18": 1.42, "Hf1–C20": 2.37, "C20–C22": 1.45, "C22–C24": 1.39, "C24–C26": 1.42, "Hf1–C28": 2.74, "C20–C28": 1.44, "C26–C28": 1.4}, "bader_charge_e": -0.21, "bader_charges_e": {"Hf1": 2.04, "C2": -0.56, "C6": -0.62, "C10": -0.16, "C12": -0.15, "C14": -0.15, "C16": -0.14, "C18": -0.13, "C20": -0.3, "C22": -0.06, "C24": -0.04, "C26": -0.08, "C28": -0.18}, "work_function_eV": {"clean": 4.4, "with_it": 3.93}, "d_band_centre_of_the_bonded_atoms_when_clean_eV": 1.36, "largest_move_of_a_slab_atom_Å": 0.21, "wavenumbers_cm-1": "49i 26 45 56 69 74 81 102 126 141 164 190 233 256 261 269 274 282 285 328 342 399 424 477 497 583 595 598 604 623 716 728 731 752 800 807 817 819 820 833 834 839 882 891 903 995 1002 1004 1008 1013 1047 1055 1059 1068 1114 1131 1207 1238 1249 1320 1355 1361 1365 1370 1390 1396 1405 1430 1431 1443 1463 2688 2710 2814 2937 2999 3000 3062 3082 3109 3109 3126 3128 3129 3140 3150 3163"}}, "notes": ["Hf(CH3)2Cp2* is taken as it lands from the gas, with no full bond from its Hf to the slab. A form with one may be much lower, and may be the one in which it lands on another face.", "Whatever has over nine atoms other than H is in a wider cell than the rest. Each energy is taken against its own cell's clean slab."], "run_times": ["a search for a fragment's poses with the learned potential PET-MAD (125 atoms): 888 s on 16 vCPUs (AMD EPYC).", "a search for a step's saddles with the learned potential PET-MAD, 3 runs (125 atoms): 2,381 to 3,919 s each on 16 vCPUs (AMD EPYC, Intel Xeon).", "rev-vdW-DF2 search for a saddle and its ends in our DFT code, with the learned potential PET-MAD choosing the steps, 3 runs (125 atoms): 4,541 to 5,877 s each on 16 vCPUs (AMD EPYC, Intel Xeon).", "rev-vdW-DF2 relaxation of a slab in our DFT code (96 atoms): 89 s on 16 vCPUs (AMD EPYC).", "rev-vdW-DF2 single point on a slab in our DFT code, with a search for lower electronic states, 3 runs (96 to 125 atoms): 130 to 369 s each on 16 vCPUs (AMD EPYC, Intel Xeon).", "r²SCAN+rVV10 single point on a slab in our DFT code, with a search for lower electronic states, 2 runs (96 to 125 atoms): 294 to 327 s each on 16 vCPUs (AMD EPYC, Intel Xeon).", "optB88-vdW single point on a slab in our DFT code, with a search for lower electronic states, 2 runs (96 to 125 atoms): 112 to 138 s each on 16 vCPUs (AMD EPYC, Intel Xeon).", "RPBE single point on a slab in our DFT code, with a search for lower electronic states, 2 runs (96 to 125 atoms): 66 to 176 s each on 16 vCPUs (AMD EPYC, Intel Xeon).", "searches for saddles and their ends with a learned potential, and not DFT (125 atoms): 43 s on one shared H100.", "rev-vdW-DF2 force constants of an adsorbate by finite differences in our DFT code, 5 runs (125 atoms): 1,511 to 4,531 s each on 16 vCPUs (AMD EPYC, Intel Xeon)."]}